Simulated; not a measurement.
{"formula": "Ag2VF6", "space_group": "P2_1/c", "property": "refractive index and optical absorption", "method": {"name": "r²SCAN+U by independent particles, moved to HSE06's gap, without excitons, local fields, phonons or spin–orbit coupling", "program": "dft", "known_error": "We have no test on magnets, and in our tests on 54 other crystals with direct gaps over 1.2 eV, it missed the refractive index measured below the gap by 3% on average."}, "notes": ["The onsets share the error of HSE06's gap. In our tests on 44 magnetic insulators of 3d metals, HSE06 missed the measured gap, mostly an edge of absorption, by 0.7 eV on average, and was usually too wide.", "Coordinates of k are in the reciprocal axes of the conventional cell.", "The remaining notes are on the crystal's structure and ground state.", "In our tests on five chlorides and bromides, the gap in r²SCAN with a U was up to 1.5 eV too narrow. We have tested no fluoride, whose gap may be several eV too narrow.", "r²SCAN+U can choose the wrong magnetic order, or give one to a crystal that really has none.", "A U can give moments to a compound with one d electron that really has none, as it does the metal SrVO₃, and VO₂, whose ions really pair."], "caution": "Some of these results are doubtful; see the notes after them.", "values": {"refractive_index_at_long_wavelengths": 1.73, "electronic_permittivity": 2.99, "refractive_index_at_589_nm": 1.77, "refractive_index_at_589_nm_by_polarisation": {"along b": 1.74, "at 62° from a": 1.75, "at 22° from c": 1.83}, "birefringence_at_long_wavelengths": 0.081, "birefringence_at_589_nm": 0.097, "abbe_number": 20, "onset_of_direct_absorption_at_1_per_μm_eV": 3.18, "onset_above_band_gap_eV": 0.09, "onset_of_direct_absorption_at_10_per_μm_eV": 4.01, "direct_absorption_at_589_nm_per_μm": 0, "efficiency_of_an_ideal_solar_cell_0.5_μm_thick_by_direct_absorption_percent": 2.5}, "structure": {"cell": {"a": 6.113, "b": 7.126, "c": 7.291, "beta": 129.52}, "sites": [["Ag", "4e", 0.2976, 0.0721, 0.6233], ["V", "2a", 0, 0, 0], ["F", "4e", 0.1782, 0.7337, 0.6185], ["F", "4e", 0.1895, 0.0387, 0.8902], ["F", "4e", 0.3002, 0.1124, 0.2902]], "relaxed_in": "r²SCAN+U (U = 1 eV on V)", "starting_structure": "a calculated one from the Alexandria database"}, "ground_state": {"method": "r²SCAN+U", "program": "dft", "energy_above_hull_meV_per_atom": 7, "magnetic_order": "ferromagnetic", "kind_of_order_is_decided_in_this_method": false}, "notes_on_the_results": {"notes": ["Every transition is moved up by 1.78 eV, which makes the least direct gap 3.17 eV, as in HSE06. The band gap in HSE06 is 3.09 eV, and without phonons nothing is absorbed between the two.", "The transition across r²SCAN+U's least direct gap, at a point near k = (0.5, 0.32, 0), is forbidden or nearly so: its Kane energy 2|p|²/m is under 0.01 eV. No transition at that point up to 3.0 eV higher has a mean Kane energy of 1 eV.", "The polarisations' onsets lie close together: their spread, from where one reaches 1 per μm to where all do, is 0.07 eV.", "Up to 10 eV, the mean ε₂, smoothed by 0.1 eV, has peaks of 1.1 at 4.4 eV, 2.7 at 7.3 eV and 1.6 at 8.1 eV.", "Sunlight (AM1.5G) offers 1.4 mA/cm² above the band gap of 3.09 eV, of which a film 500 nm thick on a mirror, with no reflection at its front, absorbs 1.0 by direct transitions. With only the radiative loss of a perfect absorber with that gap, a film's efficiency would be 2.5%. That is as uncertain as the absorption near the edge.", "The shift exceeds the gap that it corrects, so the strength of the absorption near the edge is uncertain. Where that absorption is strong, the index is uncertain too, even at long wavelengths. In a magnet one shift for all transitions is crude, and those within an ion's own shell, which colour many such crystals, are missing.", "The remaining notes are on the crystal's structure and ground state.", "The crystal lies 7 meV per atom above another structure of this formula, one from our own calculations in space group P-1.", "The magnetic order is undecided, since the lowest states are too close to rank with confidence.", "The gap depends on the order: in r²SCAN+U and on the same k-points, another state, with opposed spins and no net moment, has a gap that is 0.08 eV wider."]}, "run_times": {"this_property": ["HSE06 single point with band energies (18 atoms, 36 k-points, bands at 7 k-points, spin-polarised): 82 s on 16 vCPUs (Intel Xeon).", "r²SCAN+U single point with independent-particle optics (18 atoms, 192 k-points, 158 bands, k·p interpolation between the k-points, spin-polarised): 57 s on 16 vCPUs (AMD EPYC).", "r²SCAN+U single point with independent-particle optics (18 atoms, 192 k-points, 1 k-point for the optics, 34 empty bands, spin-polarised): 71 s on 16 vCPUs (Intel Xeon).", "Together these used 56 vCPU-minutes."]}}